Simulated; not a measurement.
{"formula": "WMoO6", "space_group": "P2_1/c", "property": "spin–orbit splittings at the band edges", "method": {"name": "r²SCAN with spin–orbit coupling", "program": "dft", "known_error": "In our tests on 11 semiconductors with no atom heavier than tellurium, r²SCAN's split-off energies were typically 5% under the measured ones (in Carrier and Wei, arXiv:cond-mat/0403409), while its gaps are usually too narrow, and its spin splittings have had only one test against measurement (Sakano et al., arXiv:1205.3005)."}, "notes": ["The bands, and so the gap, were made self-consistent with spin–orbit coupling, with no atom moved.", "The crystal has an inversion, which with time reversal keeps every level twofold, so no band's spins are split.", "Coordinates of k are in the reciprocal axes of the conventional cell."], "structure": {"cell": {"a": 5.208, "b": 5.319, "c": 9.074, "beta": 125.02}, "sites": [["W", "2a", 0, 0, 0], ["Mo", "2d", 0.5, 0, 0.5], ["O", "4e", 0.1781, 0.2167, 0.4626], ["O", "4e", 0.2476, 0.7171, 0.4626], ["O", "4e", 0.3247, 0.0095, 0.2503]], "relaxed_in": "r²SCAN", "starting_structure": "a calculated one from the Materials Project"}, "values": {"r²SCAN_gap_without_the_coupling_eV": 0.93, "r²SCAN_gap_with_the_coupling_eV": 0.88, "valence_top_at": "near k = (0, 0, 0.42)", "conduction_bottom_at": "Γ", "valence_spin_splitting_meV": 0, "valence_spin_splitting_coefficient_α_eV_Å": 0, "conduction_spin_splitting_meV": 0, "conduction_spin_splitting_coefficient_α_eV_Å": 0}, "ground_state": {"method": "r²SCAN", "program": "dft", "energy_above_hull_meV_per_atom": 75, "magnetic_order": "none"}, "notes_on_the_results": {"notes": ["Without the coupling, neither edge is a threefold level that lies clear of the other bands, so no split-off energy is given.", "The remaining notes are on the crystal's structure and ground state.", "Another structure of this formula, one from our own calculations in space group Pmn2_1, lies 72 meV per atom below the crystal.", "At its size, the gap in r²SCAN is typically 20 to 40% too narrow, by our tests, and can be under half the real one."]}, "run_times": {"this_property": ["r²SCAN+SOC single point with band energies (16 atoms, 72 k-points, with a search for the band edges over many further k-points): 15 s on 16 vCPUs (AMD EPYC)."]}}